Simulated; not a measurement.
{"formula": "IrSe2", "space_group": "P-1", "property": "Mössbauer parameters", "of": {"nucleus": "193Ir"}, "method": {"name": "r²SCAN+rVV10", "program": "dft", "known_error": "These runs use's own PAW data, which differ from the ground state's."}, "notes": ["Spin–orbit coupling is left out, which can move the gradients at and beside Ir. In our tests it moved some heavy elements' by next to nothing, and Bi's in Bi₂Se₃ by over half."], "caution": "The crystal's structure or ground state is in some doubt; see the notes after the results.", "structure": {"cell": {"a": 3.709, "b": 5.935, "c": 6.179, "alpha": 97.45, "beta": 105.66, "gamma": 96.57}, "sites": [["Ir", "2i", 0.1973, 0.2207, 0.0074], ["Se", "2i", 0.2001, 0.8698, 0.7489], ["Se", "2i", 0.375, 0.6273, 0.2167]], "relaxed_in": "r²SCAN+rVV10", "starting_structure": "a calculated one from the Alexandria database"}, "values": {"sites": {"Ir": {"isomer_shift_mm_per_s": -0.39, "quadrupole_splitting_mm_per_s": -3.27, "Vzz_1e21_V_per_m2": -21.1, "asymmetry": 0.18, "Vzz_axis": "towards a neighbouring Se"}}}, "ground_state": {"method": "r²SCAN+rVV10", "program": "dft", "energy_above_hull_meV_per_atom": 66, "magnetic_order": "none"}, "notes_on_the_results": {"notes": ["The parameters are for atoms at rest. Velocities are for the γ ray of 73 keV. The splitting has the sign of eQVzz, for the ground level's tabulated quadrupole moment Q of +751 mb (Stone, IAEA, INDC(NDS)-0833, 2021).", "By Löwdin's projections in the DFT code, Ir's d orbitals hold 7.83 electrons, and dxy + dx²−y² − (dxz + dyz)/2 − dz² is −0.24, with z along the axis of Vzz. These counts move charge from anions to cations, so they compare only between sites with like neighbours, and to about 0.03 electron. A positive imbalance makes Vzz more positive, but uneven p orbitals, which aren't counted, often outweigh it.", "The isomer shift is against Ir metal, from the density at the nucleus by a straight line that is fitted to the measured shifts of 7 sites. So few sites make the known error itself unsure, and five of them are complex ions, which we calculated in salts of our own choice.", "The remaining notes are on the crystal's structure and ground state.", "The crystal lies 66 meV per atom above another structure of this formula, a measured one (COD 9009096) in space group Pnma.", "In r²SCAN+rVV10, a gap as narrow as this crystal's is often half the real one, or less."]}, "run_times": {"this_property": ["r²SCAN+rVV10 single point with electric field gradients (6 atoms, 300 k-points): 17 s on 4 vCPUs (Intel Xeon).", "r²SCAN+rVV10 single point (6 atoms, 300 k-points): 11 s on 16 vCPUs (AMD EPYC).", "Together these used 4.1 vCPU-minutes."]}}